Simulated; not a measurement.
{"material": "amorphous Mg₂Sc₂O₅ on monolayer WS₂", "family": "amorphous insulators on monolayer channels", "design": {"channel": "WS2", "host": "Mg", "guest": "Sc", "share": 0.5, "nitrogen": 0}, "what": "one periodic stack of amorphous Mg₂Sc₂O₅ and monolayer WS₂, with two interfaces", "formula": "Mg28Sc28W12H8O74S24", "method": "A stack is periodic, with one perfect trigonal prismatic sheet of 12 formula units between the two faces of a film of the insulator. The film was melted and quenched alone by the learned potential PET-MAD, with every mass set to 25 u, and four hydrogens on each face, which extra anions balance (two H₂O in an oxide). Restraints kept it within 21 Å, the anions apart, and each hydrogen on an anion near its face. That potential, with D3's dispersion, laid the sheet on the film and set the stack's height. Then r²SCAN+rVV10 relaxed its atoms for up to about eight steps at Γ, and r²SCAN at one other k-point lined up the sheet and the film's middle by the potentials at their atoms. The insulator's edges are medians over 6 cells of the glass alone, which PET-MAD quenched and r²SCAN relaxed. They are from PBE0 with 1/ε∞ of exact exchange, in one snapshot of PET-MAD's zero-point and 300 K vibrations. The sheet is cut from the 2H crystal, as r²SCAN+rVV10 relaxes that. Its edges are the free sheet's in HSE06, each moved as spin–orbit coupling moves r²SCAN's. The code is our DFT code, but for the crystal, the spin–orbit shifts and the glass's ε∞, which are VASP's.", "check_against_measurements": {"summary": "This method failed its check, against 20 barriers for holes by photoemission on MoS₂ and WS₂ of one or more layers. A change of insulator was 1.31 eV off (root mean square), where 0.5 was allowed and predicting no change gives 1.28. The values were 1.0 eV off, and the worst, one each of TiO₂ and ZnO, 2.5 eV. Three changes of channel on silica were 0.95 eV off, against 0.57. Six conduction edges by internal photoemission were from 0.4 eV too low to 1.4 eV too high. These figures are from before hydrogen was tethered to the anions in the melt. The channel's gap, which the barrier for electrons subtracts, is unchecked, as are the density, the permittivity and the bonds.", "properties": {}}, "caveats": ["The barriers rest on the dipoles of the film's faces, which the potential and the assumed amount of hydrogen set, and the standard errors leave that out. The potential feels no long-range field, and nothing keeps a film unpolarised. So a stack's barriers are for the film's middle, between faces whose own can differ by 2 eV. An insulator that is grown on a sheet may meet it quite differently, and its screening of the sheet's gap isn't included.", "A stack has a gap if r²SCAN gives it over 0.3 eV at its one k-point. The others are averaged in, and the mean is unsound if they are the majority.", "By our own rule, a cell is partly crystallised if its cations' strongest Bragg peak is over half a perfect crystal's. Glassy ones have 0.15 to 0.4 of it, and some lie between.", "The hybrid's gaps of these glasses can miss those of real films by about 2 eV either way. Silica's is 9.9 eV against a measured 8.9 (Afanas'ev and Stesmans, 2000).", "The quick quench leaves defects in some films, such as molecules of water, or silicon with under four anions."], "this_stack": {"electron_barrier_ev": 2.304, "hole_barrier_ev": 1.377, "r2scan_gap_at_one_k_point_ev": 2.186}, "mean_of_all_stacks": {"electron_barrier_ev": 2.546, "hole_barrier_ev": 1.136, "percent_with_a_gap": 100.0}, "partly_crystallised": false, "strongest_bragg_peak_of_the_cations": 0.392, "closest_pair_across_without_hydrogen": {"atoms": "S–O", "angstrom": 2.88}, "hydrogens_on_no_anion": 0, "oxygens_with_two_or_more_hydrogens": 0, "quench_ps": 14.4, "structure_from_learned_potential": {"lattice_angstrom": [[10.97, 0.0, 0.0], [-5.485, 9.5, 0.0], [0.0, 0.0, 25.869]], "sites_fractional": [["W", 0.1672, 0.6804, 0.0537], ["S", 0.8345, 0.3476, 0.9938], ["S", 0.8333, 0.3466, 0.1148], ["W", 0.3342, 0.0137, 0.0536], ["S", 0.9997, 0.6803, 0.994], ["S", 0.0011, 0.6804, 0.1147], ["W", 0.1675, 0.1807, 0.0543], ["S", 0.8338, 0.8459, 0.9955], ["S", 0.8331, 0.8468, 0.1145], ["W", 0.3338, 0.5141, 0.0535], ["S", 0.0013, 0.1819, 0.9945], ["S", 0.001, 0.1807, 0.1148], ["W", 0.5007, 0.8482, 0.0525], ["S", 0.1665, 0.5131, 0.9935], ["S", 0.1687, 0.515, 0.1143], ["W", 0.5009, 0.3468, 0.0542], ["S", 0.1661, 0.0136, 0.9937], ["S", 0.1681, 0.0142, 0.1144], ["W", 0.6659, 0.6791, 0.0542], ["S", 0.334, 0.3466, 0.9938], ["S", 0.3344, 0.3486, 0.1142], ["W", 0.8342, 0.0147, 0.0545], ["S", 0.5011, 0.6799, 0.9928], ["S", 0.4998, 0.6828, 0.1126], ["W", 0.6675, 0.1806, 0.0539], ["S", 0.3329, 0.847, 0.9926], ["S", 0.3348, 0.8474, 0.1136], ["W", 0.8337, 0.5132, 0.0544], ["S", 0.5011, 0.1808, 0.9935], ["S", 0.5003, 0.1797, 0.1143], ["W", 0.0014, 0.8467, 0.0547], ["S", 0.6674, 0.5134, 0.9939], ["S", 0.6666, 0.514, 0.1147], ["W", 0.0003, 0.3476, 0.0546], ["S", 0.6701, 0.0156, 0.993], ["S", 0.6663, 0.0131, 0.1139], ["O", 0.3705, 0.4178, 0.7236], ["O", 0.2238, 0.9129, 0.7414], ["Sc", 0.1913, 0.7255, 0.7645], ["O", 0.8497, 0.4051, 0.5249], ["Mg", 0.2067, 0.7082, 0.3153], ["O", 0.2818, 0.3627, 0.376], ["O", 0.6399, 0.5762, 0.5323], ["O", 0.9718, 0.1389, 0.8057], ["O", 0.3047, 0.1133, 0.6785], ["Sc", 0.9155, 0.3313, 0.4572], ["O", 0.8018, 0.9399, 0.6964], ["O", 0.6029, 0.8314, 0.2882], ["O", 0.2851, 0.1033, 0.5511], ["Sc", 0.624, 0.9153, 0.5584], ["Mg", 0.638, 0.2074, 0.3963], ["Mg", 0.377, 0.1168, 0.7581], ["O", 0.3908, 0.8178, 0.7283], ["Sc", 0.0391, 0.0159, 0.8292], ["O", 0.303, 0.3404, 0.4983], ["O", 0.5983, 0.2717, 0.7162], ["O", 0.8602, 0.3921, 0.634], ["O", 0.0119, 0.5969, 0.8067], ["Sc", 0.6622, 0.2108, 0.6438], ["O", 0.898, 0.3158, 0.7413], ["O", 0.541, 0.2965, 0.4852], ["O", 0.6435, 0.9489, 0.8636], ["O", 0.1733, 0.0382, 0.3174], ["O", 0.9282, 0.6755, 0.5721], ["Sc", 0.074, 0.9027, 0.446], ["O", 0.357, 0.6483, 0.3405], ["Mg", 0.6714, 0.6881, 0.2656], ["Sc", 0.5136, 0.9113, 0.8014], ["O", 0.7782, 0.4175, 0.4135], ["Sc", 0.9614, 0.3354, 0.5767], ["Mg", 0.8332, 0.7722, 0.5343], ["O", 0.2208, 0.1294, 0.7913], ["O", 0.6611, 0.8541, 0.4883], ["Sc", 0.6451, 0.2058, 0.5228], ["O", 0.742, 0.8384, 0.5902], ["Mg", 0.1122, 0.1612, 0.522], ["O", 0.4649, 0.684, 0.6593], ["O", 0.0742, 0.5437, 0.4461], ["Mg", 0.7645, 0.488, 0.5908], ["O", 0.0098, 0.2865, 0.3973], ["O", 0.5516, 0.5242, 0.425], ["Sc", 0.5968, 0.8917, 0.6946], ["Sc", 0.9282, 0.3082, 0.3275], ["Mg", 0.5846, 0.9596, 0.4502], ["Mg", 0.3453, 0.9367, 0.6761], ["Sc", 0.0213, 0.628, 0.5145], ["O", 0.9023, 0.6824, 0.4616], ["O", 0.4994, 0.0874, 0.8043], ["Mg", 0.3162, 0.9416, 0.5446], ["Mg", 0.9038, 0.9811, 0.6306], ["O", 0.488, 0.2396, 0.3735], ["Mg", 0.4196, 0.6874, 0.2606], ["O", 0.9493, 0.86, 0.7763], ["Sc", 0.011, 0.466, 0.6912], ["O", 0.0297, 0.291, 0.5093], ["O", 0.8635, 0.6162, 0.334], ["O", 0.0805, 0.1637, 0.6007], ["Sc", 0.691, 0.2234, 0.7792], ["O", 0.0649, 0.5175, 0.3405], ["Mg", 0.0387, 0.745, 0.635], ["Mg", 0.8374, 0.11, 0.8631], ["O", 0.0322, 0.9126, 0.6494], ["Sc", 0.1079, 0.0003, 0.7194], ["Mg", 0.522, 0.6428, 0.4814], ["Mg", 0.1989, 0.2905, 0.7728], ["O", 0.5808, 0.5205, 0.3087], ["Sc", 0.3962, 0.3017, 0.4293], ["Sc", 0.7987, 0.9539, 0.3189], ["O", 0.7205, 0.1626, 0.4561], ["O", 0.3684, 0.9131, 0.3086], ["O", 0.2203, 0.0983, 0.4204], ["Sc", 0.2211, 0.32, 0.654], ["O", 0.3193, 0.758, 0.8305], ["O", 0.1427, 0.4481, 0.6395], ["Sc", 0.5762, 0.4452, 0.7061], ["O", 0.5689, 0.7606, 0.7643], ["O", 0.7371, 0.2705, 0.3268], ["Mg", 0.5047, 0.8652, 0.3479], ["Sc", 0.2912, 0.6545, 0.6053], ["O", 0.7619, 0.1455, 0.5785], ["Sc", 0.432, 0.3115, 0.5485], ["Mg", 0.2233, 0.4725, 0.5043], ["Mg", 0.9853, 0.8316, 0.3293], ["O", 0.4495, 0.6951, 0.557], ["Mg", 0.9067, 0.6559, 0.763], ["O", 0.5091, 0.6119, 0.2178], ["O", 0.5418, 0.9997, 0.6467], ["Mg", 0.6962, 0.5021, 0.4653], ["O", 0.7105, 0.5864, 0.7526], ["O", 0.3384, 0.6166, 0.4498], ["Sc", 0.0071, 0.414, 0.8096], ["O", 0.1329, 0.8017, 0.3793], ["O", 0.0864, 0.185, 0.7089], ["O", 0.9504, 0.9462, 0.3851], ["Mg", 0.753, 0.7841, 0.7503], ["Sc", 0.3892, 0.6137, 0.7311], ["O", 0.6726, 0.5482, 0.6438], ["Mg", 0.8207, 0.9379, 0.4394], ["Mg", 0.8904, 0.1232, 0.737], ["O", 0.6883, 0.941, 0.3865], ["O", 0.391, 0.4127, 0.6065], ["O", 0.1826, 0.3981, 0.8334], ["Mg", 0.1931, 0.0649, 0.6153], ["O", 0.1797, 0.5347, 0.7446], ["O", 0.8564, 0.8389, 0.2814], ["O", 0.9324, 0.0093, 0.8938], ["O", 0.8249, 0.2762, 0.8416], ["O", 0.4316, 0.9368, 0.4068], ["O", 0.593, 0.2838, 0.5884], ["O", 0.5064, 0.9907, 0.5223], ["O", 0.2463, 0.818, 0.6132], ["O", 0.9654, 0.1535, 0.3088], ["O", 0.1395, 0.5545, 0.5521], ["O", 0.1824, 0.8243, 0.4915], ["O", 0.2459, 0.6837, 0.2433], ["Sc", 0.5669, 0.6194, 0.6024], ["Mg", 0.2749, 0.7672, 0.4394], ["O", 0.9688, 0.9613, 0.4958], ["O", 0.6814, 0.0486, 0.7523], ["Mg", 0.3268, 0.0251, 0.3649], ["O", 0.0218, 0.6509, 0.7018], ["Sc", 0.106, 0.1566, 0.3655], ["Sc", 0.2004, 0.4926, 0.3905], ["Sc", 0.9596, 0.5978, 0.3938], ["Mg", 0.4677, 0.5431, 0.3597], ["Sc", 0.6786, 0.4316, 0.3391], ["H", 0.4678, 0.5175, 0.2053], ["H", 0.1886, 0.0663, 0.2818], ["H", 0.3824, 0.9378, 0.2726], ["H", 0.1945, 0.6488, 0.2118], ["H", 0.9035, 0.9505, 0.9241], ["H", 0.2835, 0.7564, 0.8645], ["H", 0.6189, 0.8818, 0.8912], ["H", 0.2606, 0.4845, 0.846]]}, "structure_after_r2scan": {"lattice_angstrom": [[10.97, 0.0, 0.0], [-5.485, 9.5, 0.0], [0.0, 0.0, 25.869]], "sites_fractional": [["W", 0.1488, 0.7158, 0.0643], ["S", 0.8152, 0.3821, 0.0036], ["S", 0.8154, 0.382, 0.1251], ["W", 0.3154, 0.0489, 0.0645], ["S", 0.9821, 0.7161, 0.0039], ["S", 0.9824, 0.7149, 0.1254], ["W", 0.1485, 0.2154, 0.0646], ["S", 0.8144, 0.8809, 0.0052], ["S", 0.8147, 0.8816, 0.1259], ["W", 0.3159, 0.5491, 0.0645], ["S", 0.9816, 0.2149, 0.0039], ["S", 0.982, 0.2157, 0.1254], ["W", 0.4821, 0.8826, 0.0639], ["S", 0.1488, 0.5486, 0.0037], ["S", 0.148, 0.5481, 0.1245], ["W", 0.4821, 0.382, 0.0647], ["S", 0.1481, 0.0484, 0.0042], ["S", 0.1492, 0.0491, 0.1255], ["W", 0.6477, 0.7147, 0.0651], ["S", 0.3155, 0.382, 0.004], ["S", 0.3151, 0.3821, 0.1252], ["W", 0.8152, 0.0489, 0.065], ["S", 0.4823, 0.7152, 0.0037], ["S", 0.4815, 0.7173, 0.1249], ["W", 0.6488, 0.2156, 0.0644], ["S", 0.3151, 0.8825, 0.0034], ["S", 0.3158, 0.8823, 0.1249], ["W", 0.8157, 0.5488, 0.0643], ["S", 0.482, 0.2156, 0.0039], ["S", 0.4821, 0.2152, 0.1253], ["W", 0.9821, 0.8818, 0.0652], ["S", 0.6484, 0.5488, 0.0041], ["S", 0.6497, 0.5484, 0.1252], ["W", 0.9814, 0.3815, 0.0643], ["S", 0.6498, 0.0497, 0.0037], ["S", 0.6479, 0.0486, 0.1252], ["O", 0.3743, 0.4213, 0.725], ["O", 0.2315, 0.9254, 0.7289], ["Sc", 0.1885, 0.7318, 0.7613], ["O", 0.8569, 0.3839, 0.5222], ["Mg", 0.2134, 0.6966, 0.3134], ["O", 0.2884, 0.347, 0.3733], ["O", 0.6461, 0.5569, 0.5286], ["O", 0.9478, 0.108, 0.8018], ["O", 0.2874, 0.1523, 0.6746], ["Sc", 0.9204, 0.3163, 0.4535], ["O", 0.8066, 0.9427, 0.6925], ["O", 0.6094, 0.8177, 0.2829], ["O", 0.288, 0.0964, 0.5483], ["Sc", 0.6325, 0.8927, 0.5497], ["Mg", 0.6471, 0.1909, 0.3921], ["Mg", 0.3745, 0.1185, 0.755], ["O", 0.3848, 0.8085, 0.7238], ["Sc", 0.0325, 0.0069, 0.8267], ["O", 0.3199, 0.3351, 0.4958], ["O", 0.5928, 0.2704, 0.7145], ["O", 0.8758, 0.3629, 0.632], ["O", 0.0112, 0.6086, 0.8055], ["Sc", 0.6659, 0.2121, 0.6488], ["O", 0.8964, 0.3247, 0.7419], ["O", 0.5488, 0.2789, 0.4835], ["O", 0.6433, 0.9477, 0.8607], ["O", 0.1803, 0.0238, 0.3145], ["O", 0.9394, 0.6595, 0.5698], ["Sc", 0.0814, 0.8854, 0.443], ["O", 0.3641, 0.6334, 0.3367], ["Mg", 0.6758, 0.6737, 0.2629], ["Sc", 0.5136, 0.9109, 0.7975], ["O", 0.7871, 0.4007, 0.4109], ["Sc", 0.9623, 0.2892, 0.5722], ["Mg", 0.8453, 0.7529, 0.5292], ["O", 0.2126, 0.125, 0.7884], ["O", 0.6658, 0.8342, 0.4806], ["Sc", 0.6522, 0.1867, 0.5213], ["O", 0.753, 0.8208, 0.5834], ["Mg", 0.1269, 0.1501, 0.5143], ["O", 0.4901, 0.6927, 0.6546], ["O", 0.0824, 0.5295, 0.4437], ["Mg", 0.781, 0.4712, 0.5886], ["O", 0.0155, 0.2724, 0.3926], ["O", 0.5627, 0.5049, 0.42], ["Sc", 0.6008, 0.8909, 0.6912], ["Sc", 0.9358, 0.2959, 0.3233], ["Mg", 0.5897, 0.944, 0.4451], ["Mg", 0.3483, 0.9197, 0.6713], ["Sc", 0.0328, 0.6079, 0.5138], ["O", 0.9107, 0.6654, 0.4601], ["O", 0.4963, 0.0863, 0.8016], ["Mg", 0.3218, 0.9338, 0.5416], ["Mg", 0.8991, 0.9751, 0.624], ["O", 0.4955, 0.2229, 0.3711], ["Mg", 0.4233, 0.673, 0.258], ["O", 0.953, 0.856, 0.7712], ["Sc", 0.0265, 0.462, 0.6895], ["O", 0.04, 0.2745, 0.5019], ["O", 0.8671, 0.6026, 0.3328], ["O", 0.0761, 0.1705, 0.5961], ["Sc", 0.69, 0.2253, 0.7789], ["O", 0.0714, 0.5049, 0.3374], ["Mg", 0.0463, 0.7451, 0.6324], ["Mg", 0.8378, 0.1095, 0.8611], ["O", 0.0343, 0.9133, 0.6446], ["Sc", 0.1028, 0.01, 0.7151], ["Mg", 0.5274, 0.6201, 0.4777], ["Mg", 0.1981, 0.2937, 0.7726], ["O", 0.584, 0.5025, 0.3044], ["Sc", 0.4056, 0.2857, 0.4272], ["Sc", 0.808, 0.942, 0.314], ["O", 0.726, 0.1454, 0.453], ["O", 0.3763, 0.9005, 0.3048], ["O", 0.225, 0.0848, 0.4188], ["Sc", 0.2433, 0.3177, 0.6576], ["O", 0.316, 0.7739, 0.8274], ["O", 0.2012, 0.4839, 0.6518], ["Sc", 0.5756, 0.4456, 0.7019], ["O", 0.5669, 0.7622, 0.7599], ["O", 0.7452, 0.2595, 0.3227], ["Mg", 0.5126, 0.8518, 0.3435], ["Sc", 0.3058, 0.6483, 0.6012], ["O", 0.7714, 0.1124, 0.5711], ["Sc", 0.4476, 0.3068, 0.547], ["Mg", 0.2321, 0.4591, 0.5017], ["Mg", 0.9905, 0.8167, 0.3261], ["O", 0.4602, 0.6762, 0.5515], ["Mg", 0.9031, 0.651, 0.7569], ["O", 0.5022, 0.5807, 0.2168], ["O", 0.5442, 0.0059, 0.647], ["Mg", 0.7054, 0.4836, 0.4631], ["O", 0.7081, 0.5873, 0.7488], ["O", 0.3456, 0.5994, 0.4457], ["Sc", 0.0062, 0.4258, 0.8093], ["O", 0.1385, 0.7878, 0.3764], ["O", 0.0812, 0.2008, 0.7088], ["O", 0.9561, 0.9328, 0.3804], ["Mg", 0.7534, 0.7859, 0.7484], ["Sc", 0.3806, 0.6115, 0.7232], ["O", 0.6891, 0.5368, 0.6403], ["Mg", 0.8292, 0.9276, 0.4346], ["Mg", 0.8857, 0.1268, 0.7342], ["O", 0.698, 0.9344, 0.3808], ["O", 0.41, 0.4069, 0.6071], ["O", 0.1587, 0.3753, 0.8361], ["Mg", 0.1889, 0.0688, 0.6103], ["O", 0.1778, 0.5367, 0.7513], ["O", 0.8634, 0.8235, 0.2765], ["O", 0.9404, 0.0184, 0.8951], ["O", 0.8243, 0.2755, 0.8408], ["O", 0.4351, 0.9182, 0.4027], ["O", 0.6051, 0.2718, 0.5868], ["O", 0.5103, 0.9717, 0.519], ["O", 0.2526, 0.8092, 0.6088], ["O", 0.9741, 0.1414, 0.304], ["O", 0.1467, 0.5298, 0.5528], ["O", 0.1896, 0.8082, 0.4894], ["O", 0.2517, 0.6746, 0.2405], ["Sc", 0.5837, 0.6117, 0.599], ["Mg", 0.2819, 0.7509, 0.4371], ["O", 0.9765, 0.9465, 0.4916], ["O", 0.6781, 0.0538, 0.7473], ["Mg", 0.3334, 0.0105, 0.3616], ["O", 0.0262, 0.6443, 0.6984], ["Sc", 0.113, 0.1437, 0.3621], ["Sc", 0.2061, 0.4768, 0.3873], ["Sc", 0.9659, 0.583, 0.3916], ["Mg", 0.4728, 0.5255, 0.3564], ["Sc", 0.6833, 0.4174, 0.3377], ["H", 0.4695, 0.483, 0.2242], ["H", 0.1969, 0.0515, 0.2787], ["H", 0.3872, 0.9247, 0.2688], ["H", 0.1873, 0.6158, 0.2143], ["H", 0.9215, 0.9709, 0.9278], ["H", 0.2837, 0.7732, 0.8619], ["H", 0.6332, 0.8661, 0.8786], ["H", 0.2393, 0.4531, 0.8521]]}, "definitions": "The barrier for holes is the channel's valence edge less the insulator's, and that for electrons is the insulator's conduction edge less the channel's. By our own rule, the glass's valence edge passes over one filled level for every 20 anions, which in oxides usually puts it 0.2 to 0.7 eV under the highest, and with nitrogen can put it further. Its conduction edge passes over up to as many empty levels that are spread over fewer than ten atoms.", "run_times": ["r²SCAN and HSE06 on the channel in our DFT code, 2 runs (3 to 12 atoms): 22 to 28 s each on 16 vCPUs (AMD EPYC, Intel Xeon).", "melt, quench and vibrations of the glass with PET-MAD, 6 runs (117 atoms): 1,901 to 2,045 s each on 4 vCPUs (AMD EPYC).", "r²SCAN relaxation of the glass in our DFT code, 6 runs (117 atoms): 92 to 457 s each on 16 vCPUs (AMD EPYC, Intel Xeon).", "levels of the glass in our DFT code, once with HSE06 and twice with dielectric-dependent PBE0, 6 runs (117 atoms): 309 to 605 s each on 16 vCPUs (AMD EPYC, Intel Xeon).", "melt and quench of the film with PET-MAD, 16 runs (138 atoms): 1,009 to 2,768 s each on 4 vCPUs (AMD EPYC, Intel Xeon).", "relaxation of the sheet on the film with PET-MAD and D3, 16 runs (174 atoms): 418 to 771 s each on 4 vCPUs (AMD EPYC).", "r²SCAN+rVV10 relaxation of the stack in our DFT code, 16 runs (174 atoms): 67 to 212 s each on 16 vCPUs (AMD EPYC, Intel Xeon)."]}